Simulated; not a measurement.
{"material": "amorphous B₆₈Y₁₇Si₁₅ oxide", "nominal_atomic_percent": {"B": 26.41, "O": 61.17, "Si": 5.83, "Y": 6.6}, "how_its_cells_were_made": "The learned potential PET-MAD-S 1.6 cooled 6 melts of about 101 atoms (starting temperature 3000 to 3200 K) at 82 to 89 K/ps, with its pressure corrected to DFT's, to 45% of their starting temperature, and then to 300 K in a few ps. VASP, in r²SCAN+rVV10 without spin, then relaxed each glass's atoms and volume at 0 K. Springs kept the hot anions from pairing. So fast a quench leaves more disorder than a real glass has, and the composition may really crystallise or unmix.", "cell": "Number 6 of 6. One cell's values scatter about the glass's.", "atoms_in_the_cell": {"B": 27, "O": 61, "Si": 5, "Y": 7}, "structure": {"method": "A learned potential's quench, last relaxed in r²SCAN+rVV10 by our DFT code.", "cubic_cell_side_angstrom": 10.692, "positions_angstrom": {"B": [[10.58, 2.29, 1.83], [7.1, 1.66, 5.4], [0.76, 8.68, 7.87], [8.16, 0.9, 7.43], [0.82, 8.35, 5.6], [8.64, 6.09, 1.15], [7.87, 8.35, 4.83], [8.94, 10.68, 5.27], [3.56, 7.38, 0.19], [4.81, 4.21, 1.04], [7.27, 3.91, 0.79], [1.06, 7.81, 10.13], [0.63, 5.94, 5.71], [4.26, 7.31, 6.91], [0.88, 10.59, 4.57], [3.02, 0.59, 3.57], [8.08, 1.93, 2.05], [6.48, 10.64, 1.26], [1.19, 3.72, 6.53], [0.11, 0.58, 0.12], [5.5, 7.83, 4.79], [5.99, 7.83, 8.68], [10.45, 5.14, 10.37], [4.33, 4.89, 3.34], [7.24, 5.77, 7.89], [8.44, 4.29, 9.39], [0.63, 8.02, 1.86]], "O": [[3.44, 6.4, 7.42], [4.44, 3.33, 8.48], [5.87, 3.68, 0.32], [8.73, 10.61, 6.66], [5.44, 0.48, 8.37], [4.31, 7.62, 5.52], [9.43, 1.69, 2.38], [9.68, 10.64, 0.38], [3.71, 1.81, 3.49], [5.14, 8.05, 7.66], [0.31, 2.77, 6.37], [8.25, 1.15, 8.71], [2.68, 1.27, 8.3], [1.08, 4.99, 10.29], [8.14, 3.4, 10.38], [6.83, 6.74, 8.76], [8.45, 7.14, 4.55], [9.6, 4.97, 9.29], [9.9, 5.51, 0.91], [1.82, 9.53, 7.89], [4.64, 4.12, 4.42], [0.41, 3.28, 2.61], [10.33, 0.34, 4.88], [7.45, 5.96, 6.58], [5.79, 0.44, 0.18], [8.42, 7.36, 1.52], [7.48, 5.36, 0.94], [7.23, 1.81, 6.75], [3.78, 2.21, 6.09], [8.57, 9.49, 4.48], [3.61, 9.95, 9.8], [0.06, 8.51, 6.71], [1.43, 9.36, 4.93], [6.05, 8.78, 9.68], [5.38, 7.45, 3.5], [1.2, 7.09, 5.17], [6.6, 8.43, 5.32], [1.13, 0.04, 10.06], [3.79, 8.0, 1.35], [10.07, 5.96, 6.25], [0.42, 7.89, 8.92], [8.21, 1.19, 4.71], [3.53, 10.09, 3.37], [0.22, 9.02, 2.65], [1.34, 4.79, 5.63], [2.15, 3.7, 7.56], [6.01, 1.95, 4.68], [1.66, 0.81, 3.93], [1.34, 6.96, 2.31], [2.37, 7.36, 10.14], [7.36, 0.77, 1.96], [7.62, 3.18, 1.96], [3.18, 5.57, 3.26], [8.68, 4.42, 4.68], [7.45, 4.49, 8.44], [5.19, 4.86, 2.22], [4.53, 6.56, 10.36], [3.52, 4.17, 0.64], [6.6, 9.36, 1.62], [0.44, 1.84, 0.69], [0.31, 8.1, 0.51]], "Si": [[2.33, 10.58, 9.03], [8.64, 5.79, 5.47], [5.2, 10.21, 9.59], [3.34, 2.54, 7.6], [4.52, 2.53, 4.68]], "Y": [[9.96, 2.71, 4.51], [3.02, 7.95, 3.48], [8.93, 9.53, 2.0], [6.01, 7.25, 1.38], [6.4, 2.27, 9.07], [3.14, 5.16, 9.16], [1.69, 4.89, 1.8]]}}, "density": {"method": "The volume that VASP's r²SCAN+rVV10 gave after the learned potential's quench.", "known_error": "It was 4% from the measured density (root mean square) in 45 oxide glasses and dense films.", "g_per_cm3": 2.76}, "thermal_conductivity": {"method": "Calculated by the harmonic theory of Allen and Feldman, in r²SCAN+rVV10 without spin, by our plane-wave PAW DFT code. That relaxed the cell's atoms again at its volume, to 0.003 eV/Å, and found its force constants by perturbation theory, at 500 eV and Γ. They were interpolated to 4×4×4 wavevectors, with the long-ranged forces of the Born charges. A mode's diffusivity sums its couplings to the others by the heat flux, and we gave that sum's delta function a Gaussian's standard deviation of 1.7 meV, which is four spacings of the lower half of the modes. The modes have Bose–Einstein statistics, and the structure is frozen at every temperature. Anharmonicity, the long free paths of sound waves, any electrons' heat and a film's interfaces are left out.", "known_error": "It usually reads low, and it failed its check on films. For about 55 bulk oxide glasses at room temperature, it gave a median 0.8 of the measured value, and 0.65 to 1.1 for eight in ten. About a quarter of those were measured as diffusivities, which we multiplied by our own heat capacities. For 19 oxide and nitride films the median was 0.8 too, but that range was 0.5 to 1.6, and it predicted the changes between one laboratory's films no better than assuming none. In–Zn and In–Ga–Zn oxides read 0.45 to 0.75, and no oxide of Hf or Zr could be checked. Other temperatures are nearly unchecked, and the cold values can be much lower still, as Si₃N₄'s was at 100 K.", "at_300_k_w_per_m_k": 0.649, "along_x_y_and_z_at_300_k_w_per_m_k": [0.697, 0.668, 0.582], "by_temperature_w_per_m_k": {"100 K": 0.374, "150 K": 0.478, "200 K": 0.55, "250 K": 0.605, "300 K": 0.649, "400 K": 0.717, "500 K": 0.766, "600 K": 0.802}}, "dielectric_response": {"method": "Perturbation theory in r²SCAN+rVV10 by our DFT code, on a shifted 2×2×2 mesh, with the ions' part from the harmonic modes at Γ. One soft mode can dominate that part in a cell.", "known_error": "These weren't themselves checked against measurements. In 356 oxide cells both constants were a median 2% above those of a method in VASP, whose static constant erred by about 25% against measured oxides. That one was 1.6 to 1.8 times too high for five of nine films with much La or Zr, and only 0.4 to 0.6 of the four highest measured constants, those of Nb₂O₅, SrTa₂O₆, LaLuO₃ and a bismuth borate.", "electronic_dielectric_constant": 2.55, "static_dielectric_constant": 5.84, "mean_born_charges_e": {"B": 2.27, "O": -1.69, "Si": 3.34, "Y": 3.61}}, "run_times": ["r²SCAN+rVV10 relaxation, perturbation theory with a field and Allen–Feldman sums in our DFT code (100 atoms): 372 s on 16 vCPUs (AMD EPYC)."]}